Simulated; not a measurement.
{"formula": "Nb2CrFe", "space_group": "Fm-3m", "property": "orbital make-up of the electronic states", "method": {"name": "r²SCAN, with Löwdin's projections of the states", "program": "our DFT code", "known_error": "In our tests on 61 crystals, our DFT code and VASP agreed within 0.05 eV on a centre and 1 point on a share nine times in ten, but another choice of orbitals often changes a share by 10 to 60% of itself, and typically moves a centre by 0.1 eV, or by 0.3 for an early metal's d and 0.7 for a metal's p."}, "notes": ["Our DFT code projects the states on free atoms' orbitals, made orthogonal by Löwdin's method, and our own script averages over energy, so counts and shares are approximate.", "A shell's centre is the mean energy of the middle 80% of its filled states, over all its element's atoms, and its marks are the means around their 10% and 90% points. Its count includes its share of the bonds, so a formally empty shell has one too.", "Energies are from the Fermi level, and states are counted down to −12 eV, or −17 for Nb 4d and Cr 3d. A shell may have gaps between its marks, so its centre is a mean and needn't be a level. Weight in a distant band can pull a mark far out, and the centre too.", "Densities of states are of both spins, and are converged to about 5%, except beside narrow peaks and in dips. Those at the Fermi level are averaged over about 0.1 eV, so beside a steep edge they take in its tail.", "The rest of the states lies in shells that aren't named, such as most elements' outer s, or in no orbital, as between the atoms. Most metals' empty p shells aren't projected on, so their neighbours' counts and shares take in part of that weight.", "The remaining notes are on the crystal's structure and ground state.", "r²SCAN puts the magnetic metals Cr, Fe and Co too low in energy beside many of their compounds, so one that has been made can seem unstable, most of all where that element is among its competing phases.", "r²SCAN can give a metal moments that are too large, or that the real one lacks, and can choose the wrong order."], "structure": {"cell": {"a": 6.141}, "sites": [["Nb", "8c", 0.25, 0.25, 0.25], ["Cr", "4a", 0, 0, 0], ["Fe", "4b", 0.5, 0.5, 0.5]], "relaxed_in": "r²SCAN", "starting_structure": "a calculated one from the Alexandria database"}, "values": {"filled_shells": {"Nb 4d": {"electrons_per_atom": 4.3, "centre_eV": -2.49, "lower_mark_eV": -4.2, "upper_mark_eV": -0.9}, "Cr 3d": {"electrons_per_atom": 5.2, "centre_eV": -1.54, "lower_mark_eV": -3.5, "upper_mark_eV": -0.4}, "Fe 3d": {"electrons_per_atom": 6.8, "centre_eV": -2.07, "lower_mark_eV": -3.6, "upper_mark_eV": -0.7}}, "states_at_the_fermi_level_per_eV_per_atom": 0.5, "mean_states_per_eV_per_atom_in_ranges_from_the_fermi_level": {"−1.5 to 0 eV": 1.33, "−0.3 to 0 eV": 0.72, "0 to 0.3 eV": 0.62, "0 to 1.5 eV": 0.78}, "shares_at_the_fermi_level_percent": {"Nb 4d": 33, "Cr 3d": 28, "Fe 3d": 24, "the rest": 15}, "states_at_the_fermi_level_per_eV_per_atom_of_its_element": {"Nb 4d": 0.33, "Cr 3d": 0.56, "Fe 3d": 0.49}}, "ground_state": {"method": "r²SCAN", "program": "our DFT code", "energy_above_hull_meV_per_atom": 132, "magnetic_order": "antiferromagnetic"}, "notes_on_the_results": {"notes": ["Within 1.5 eV of the Fermi level the density of states, per eV and atom and averaged over about 0.1 eV, is highest (2.07) at −1.05 eV. It stays above half of that from −2.93 to −0.63 eV, which reaches beyond those 1.5 eV. Within 1.5 eV of the Fermi level it is lowest (0.50) at the Fermi level."]}, "run_times": {"this_property": ["Our DFT code, r²SCAN single point with density of states (8 atoms, 384 k-points, 2,475-point k-mesh for the density of states, spin-polarised): 31 s on 16 vCPUs (AMD EPYC)."]}}